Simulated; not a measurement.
{"formula": "MoMnPt14", "space_group": "P4/mmm", "property": "altermagnetism and spin splitting", "method": {"name": "r²SCAN", "program": "dft", "known_error": "Its classing of a given order agreed with a second analysis for all 137 antiferromagnets in our tests, so it is as sure as the calculated order and structure."}, "notes": ["In the calculated order, spins are opposed in all of the Mn–Mn pairs at 5.54 Å and in none at 7.83 Å. The real crystal's pattern can be another.", "The values leave out spin–orbit coupling.", "The remaining notes are on the crystal's structure and ground state.", "r²SCAN can give a metal moments that are too large, or that the real one lacks, and can choose the wrong order."], "structure": {"cell": {"a": 5.539, "c": 7.916}, "sites": [["Mo", "1a", 0, 0, 0], ["Mn", "1c", 0.5, 0.5, 0], ["Pt", "1b", 0, 0, 0.5], ["Pt", "1d", 0.5, 0.5, 0.5], ["Pt", "2e", 0, 0.5, 0.5], ["Pt", "2f", 0, 0.5, 0], ["Pt", "8r", 0.2486, 0.2486, 0.2429]], "relaxed_in": "r²SCAN", "starting_structure": "a calculated one from the Alexandria database"}, "values": {"is_altermagnet": false, "largest_spin_moment_within_a_sphere_μB": 4.08}, "ground_state": {"method": "r²SCAN", "program": "dft", "energy_above_hull_meV_per_atom": 18, "magnetic_order": "antiferromagnetic"}, "notes_on_the_results": {"notes": ["It isn't an altermagnet, since a translation takes one spin's atoms to the other's, which makes the two spins' bands the same at every k-point. None of the orders that were searched is one."]}}